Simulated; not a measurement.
{"formula": "Bi3(TeO6)(BO3)", "space_group": "P6_3", "property": "surface energy and band edges", "of": {"face": "(1 0 -1 0)", "termination": "2 O, with O at 0.33 Å beneath it as cut"}, "method": {"name": "r²SCAN on a slab, with HSE06 for the band edges that are marked so", "program": "dft", "known_error": "In our tests on ten faces, ionisation energies were on average 0.4 eV off in HSE06 and 0.8 in r²SCAN, and up to 1.1 and 1.7 too low (MgO), and seven faces' affinities 0.3 and 0.4 eV off on average, and up to 0.9 and 1.2; the surface energy is untested."}, "notes": ["The cut breaks 7.7 Bi–O (2.29 to 2.49 Å) and 3.9 Te–O (1.93 Å) bonds per nm², for the two new faces together.", "The slab is bare and stoichiometric. A learned potential (PET-OMat) chose its cut and starting positions, from which r²SCAN relaxed it, with its middle held. A reconstruction may have been missed.", "The remaining notes are on the crystal's structure and ground state.", "With spin–orbit coupling a gap in r²SCAN is usually too narrow, so it needn't be nearer the real one than the gap without."], "values": {"surface_energy_J_per_m2": 0.88, "ionisation_energy_eV": 6.91, "electron_affinity_eV": 3.57, "ionisation_energy_hse06_eV": 7.4, "electron_affinity_hse06_eV": 3.37, "gap_at_face_eV": 3.33, "tensile_surface_stress_averaged_over_directions_N_per_m": 0.2, "outer_atoms_move_out_from_slab_middle_A": {"O": -0.06}}, "structure": {"cell": {"a": 8.798, "c": 5.87}, "sites": [["Bi", "6c", 0.0491, 0.3466, 0], ["B", "2a", 0, 0, 0.1851], ["Te", "2b", "1/3", "2/3", 0.5275], ["O", "6c", 0.079, 0.1799, 0.6798], ["O", "6c", 0.1249, 0.5842, 0.7161], ["O", "6c", 0.2141, 0.7538, 0.3395]], "relaxed_in": "r²SCAN", "starting_structure": "a measured one from the Crystallography Open Database", "slab": {"atoms": 84, "thickness_A": 22.9, "surface_cell": {"a": 5.87, "b": 8.8, "gamma": 90.0}}}, "ground_state": {"method": "r²SCAN", "program": "dft", "energy_above_hull_meV_per_atom": 0, "magnetic_order": "none"}, "notes_on_the_results": {"notes": ["The values leave out spin–orbit coupling, which takes the crystal's gap from 3.33 to 2.88 eV, and can move both band edges.", "Another cut of this face gives 0.88 J/m².", "The remaining notes are on the crystal's structure and ground state.", "Without spin–orbit coupling, a wide gap in r²SCAN of an oxide of Bi is typically within about 10% of the measured edge of absorption."]}, "run_times": {"this_property": ["The learned potential PET-OMat, first guess at the structure, which DFT may not use (28 atoms): 12 s on 4 vCPUs (AMD EPYC).", "The learned potential PET-OMat, screening and relaxations of candidate slabs, 6 runs: from 3.0 min (at most 128 atoms, 1 face) to 9.8 min (at most 128 atoms, 11 faces) on 16 vCPUs, summing to 28 min.", "r²SCAN single point, 21 runs: from 8 s (56 atoms, 6 k-points, cell with vacuum) to 21 min (140 atoms, 42 k-points, cell with vacuum) on 16 vCPUs, summing to 58 min.", "r²SCAN single point, 4 runs (28 atoms): from 13 s (45 k-points) to 27 s (48 k-points) on 4 vCPUs (AMD EPYC), summing to 79 s.", "r²SCAN relaxation in a fixed cell, 6 runs (6 k-points, cell with vacuum): from 22 s (56 atoms, 9 steps) to 1.9 min (140 atoms, 9 steps) on 16 vCPUs, summing to 5.4 min.", "r²SCAN single point with band energies, 3 runs (cell with vacuum): from 1.8 min (84 atoms, 12 k-points, bands at 22 k-points) to 7.2 min (140 atoms, 8 k-points, bands at 18 k-points) on 16 vCPUs, summing to 11 min.", "r²SCAN single point with band energies (28 atoms, 36 k-points, bands at 1 k-point): 24 s on 4 vCPUs (Intel Xeon).", "HSE06 single point with band energies (28 atoms, 36 k-points, bands at 4 k-points): 70 s on 16 vCPUs (AMD EPYC).", "HSE06 single point, 3 runs (cell with vacuum): from 80 s (56 atoms, 6 k-points) to 3.0 min (84 atoms, 3 k-points) on 16 vCPUs, summing to 6.2 min.", "Together these used 29 vCPU-hours.", "These runs were for 7 cuts of its faces together."]}}